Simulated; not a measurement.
{"formula": "K2RuOs3O12", "space_group": "C2", "property": "magnetic ground state among collinear orders", "method": {"name": "r²SCAN", "program": "dft", "known_error": "On oxides and halides that come out as metals without a U in our tests, it told rightly whether a magnet has a net moment or is an antiferromagnet in 25 of 44, and gave moments to 32 of 38 that have no magnetic order. Its competing phases and elements may have used any of our builds. Put on one zero, their energies agreed within 0.13 meV per atom in nine of ten, but about one magnetic run in fifty ended in another state."}, "notes": ["The moments are spins alone, and a site's is that within a sphere whose radius is about 0.4 of its atom's shortest bond. That holds only a third to three quarters of a 4d or 5d ion's spin.", "A label such as Os2 counts that element's sites, in the structure's order.", "The values with spin–orbit coupling rest on a further run, with no atom moved and the spins started along c. All the others leave it out.", "Without a U, r²SCAN can turn an insulating oxide or halide with moments into a metal.", "The magnetic orders were compared without spin–orbit coupling, which is strong on Ru and Os, and can change which is lowest.", "r²SCAN can give a metal moments that are too large, or that the real one lacks, and can choose the wrong order."], "caution": "Some of these results are doubtful; see the notes after them.", "values": {"magnetic_order": "antiferromagnetic", "kind_of_order_is_decided_in_this_method": false, "net_moment_μB_per_formula_unit": 0.0, "site_moments_μB": {"Ru": [1.0, -1.0], "Os2": [0.59, -0.59], "Os1": [0.6, -0.6], "O2": [0.04, -0.04], "O5": [0.09, -0.09], "O4": [0.06, -0.06]}, "with_spin_orbit": {"sizes_of_spin_moments_μB": {"Ru": 1.0, "Os": 0.55}}, "without_it_on_the_same_k_points": {"sizes_of_spin_moments_μB": {"Ru": 1.01, "Os": 0.59}}, "list_of_orders": [{"order": "spins opposed in 5/6 of the Os–Ru pairs at 3.56 Å, 1/3 of the Os–Os pairs at 3.57 Å and 1/3 at 6.16 Å", "energy_meV_per_magnetic_atom": -5.9}, {"order": "Os opposed to Ru (spins opposed in all of the Os–Ru pairs at 3.56 Å, none of the Os–Os pairs at 3.57 Å and none at 6.16 Å) (0.8 μB on Os)", "energy_meV_per_magnetic_atom": -3.6}, {"order": "Os opposed to Ru (spins opposed in all of the Os–Ru pairs at 3.56 Å, none of the Os–Os pairs at 3.57 Å and none at 6.16 Å) (0.5 μB on Os)", "energy_meV_per_magnetic_atom": 0}, {"order": "the ground state's order (spins opposed in 2/3 of the Os–Ru pairs at 3.56 Å, 2/3 of the Os–Os pairs at 3.57 Å and 1/3 at 6.16 Å)", "energy_meV_per_magnetic_atom": 4.4}]}, "structure": {"cell": {"a": 12.287, "b": 7.163, "c": 7.111, "beta": 124.89}, "sites": [["K", "4c", 0.1234, 0, 0.3785], ["Ru", "2a", 0, 0.4578, 0], ["Os", "2b", 0, 0.4632, 0.5], ["Os", "4c", 0.2498, 0.7094, 0.9968], ["O", "4c", 0.0674, 0.4494, 0.3212], ["O", "4c", 0.1215, 0.6596, 0.6756], ["O", "4c", 0.1263, 0.2745, 0.6903], ["O", "4c", 0.1267, 0.6415, 0.0573], ["O", "4c", 0.1275, 0.2536, 0.0759], ["O", "4c", 0.184, 0.9583, 0.9342]], "relaxed_in": "r²SCAN", "starting_structure": "a calculated one from the Alexandria database"}, "ground_state": {"method": "r²SCAN", "program": "dft", "energy_above_hull_meV_per_atom": 32}, "notes_on_the_results": {"notes": ["By their coarse meshes of k-points, the list's energies can be several meV off.", "The crystal's relaxation began in space group R-3m with 18 atoms in the primitive cell, and didn't keep that symmetry.", "The magnetic order is undecided, since the lowest states are too close to rank with confidence. One of them has a net moment of 3.6 μB per formula unit, and the values are for another. Spins are parallel out to 3.54 Å, and opposed in all of the Os1–Ru pairs at 3.56 Å and in all of the Os2–Ru pairs at 3.57 Å. The spins form (011) layers 1.1 Å apart, two up and two down. The pairs that O bridges at over 140° are Os–O–Ru at 3.57 Å (144°), all opposed; and Os–O–Os at 3.60 Å (142°), all opposed.", "This is the lowest state found from ten collinear starts. The list's distances and energies, per Ru or Os atom, are from rougher runs with fewer k-points, on the structure relaxed from parallel spins. With the two compared states relaxed and with the full k-points, this state lies 34 meV per Ru or Os atom below the state that parallel spins led to. The order that is lowest in the list ends 6.9 meV per Ru or Os atom above this one. Some spins of a parallel start turned over by themselves, so there is no relaxed parallel state to compare with. The list leaves out further states, from +0.5 up.", "This order ends lower than in the list, after a relaxation that shifts atoms by up to 0.28 Å."]}}